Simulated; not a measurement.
{"series": "Ions by the loss of Cl from SiFₙClBr, in the gas", "what_changes": "the number of F ligands, n", "about": "These values are gathered from the members' own records, and the series may have further members that aren't given here. A pair of members is compared in the methods that have both. The methods disagree on it if two put it in opposite orders, each by more than any stated margin, and it's otherwise too close to tell if one is within that margin. Signs are counted likewise. A percentage is null where the mean size is within the margin. Agreement between methods doesn't show that they're right.", "quantities": [{"quantity": "the threshold at 0 K of dissociative attachment, with the electron on what is lost, in eV", "methods_and_checks": ["A threshold is the least energy that an electron has to bring for the parts at rest, with no barrier or resonance calculated, and a negative one means that the step gives out energy. Single points in PySCF, in a triple-zeta basis with diffuse functions (quadruple zeta for CCSD(T)), on ωB97X-D3(BJ) structures, with a shared spin–orbit shift and, unless the value is vertical, zero-point energy. A member may never have been made. Each ion has the lowest form that any start reached. Other isomers weren't searched for, and may lie lower. Thresholds of attachment aren't checked against measurements."], "members": [{"member": "e⁻ + SiClBr → SiBr + Cl⁻", "ωB97M-V": 0.9, "PBE0-D3(BJ)": 0.83, "r²SCAN-D4": 0.81, "B2GP-PLYP-D3(BJ)": 0.82, "CCSD(T)": 0.82}, {"member": "e⁻ + SiFClBr → SiFBr + Cl⁻", "ωB97M-V": -0.95, "PBE0-D3(BJ)": -0.59, "r²SCAN-D4": -0.48, "B2GP-PLYP-D3(BJ)": -0.74, "CCSD(T)": -0.8}, {"member": "e⁻ + SiF2ClBr → SiF2Br + Cl⁻", "ωB97M-V": 1.34, "PBE0-D3(BJ)": 1.22, "r²SCAN-D4": 1.17, "B2GP-PLYP-D3(BJ)": 1.27, "CCSD(T)": 1.35}], "agreement": {"margin": 0.05, "all methods": {"on_each_member's_sign": {"agree": 3, "disagree": 0}, "on_each_pair's_order": {"agree": 3, "disagree": 0}}, "PBE0-D3(BJ) against ωB97M-V": {"on_each_member's_sign": {"agree": 3, "disagree": 0}, "on_each_pair's_order": {"agree": 3, "disagree": 0}, "mean_difference": 0.0567, "mean_absolute_difference_as_percent_of_the_mean_size": 17.2, "mean_absolute_difference_in_changes_between_members_as_percent_of_their_mean_size": 21.0}, "r²SCAN-D4 against ωB97M-V": {"on_each_member's_sign": {"agree": 3, "disagree": 0}, "on_each_pair's_order": {"agree": 3, "disagree": 0}, "mean_difference": 0.07, "mean_absolute_difference_as_percent_of_the_mean_size": 22.9, "mean_absolute_difference_in_changes_between_members_as_percent_of_their_mean_size": 27.9}, "B2GP-PLYP-D3(BJ) against ωB97M-V": {"on_each_member's_sign": {"agree": 3, "disagree": 0}, "on_each_pair's_order": {"agree": 3, "disagree": 0}, "mean_difference": 0.02, "mean_absolute_difference_as_percent_of_the_mean_size": 11.3, "mean_absolute_difference_in_changes_between_members_as_percent_of_their_mean_size": 12.7}, "CCSD(T) against ωB97M-V": {"on_each_member's_sign": {"agree": 3, "disagree": 0}, "on_each_pair's_order": {"agree": 3, "disagree": 0}, "mean_difference": 0.0267, "mean_absolute_difference_as_percent_of_the_mean_size": 7.5, "mean_absolute_difference_in_changes_between_members_as_percent_of_their_mean_size": 10.0}}}, {"quantity": "the threshold at 0 K of dissociative ionisation, in eV", "methods_and_checks": ["A threshold is the least energy that an electron has to bring for the parts at rest, with no barrier or resonance calculated, and a negative one means that the step gives out energy. Single points in PySCF, in a triple-zeta basis with diffuse functions (quadruple zeta for CCSD(T)), on ωB97X-D3(BJ) structures, with a shared spin–orbit shift and, unless the value is vertical, zero-point energy. A member may never have been made. Each ion has the lowest form that any start reached. Other isomers weren't searched for, and may lie lower. The check that follows covers only the members that are marked as within it. On 16 measured thresholds of dissociative ionisation (of halomethanes, three hydrides and three carbonyls), ωB97M-V is off by a mean of 0.25 eV (2.1%), which passes the limit of 3% that was set beforehand, as do its trends."], "members": [{"member": "e⁻ + SiClBr → SiBr⁺ + Cl + 2 e⁻", "ωB97M-V": 11.59, "PBE0-D3(BJ)": 11.74, "r²SCAN-D4": 11.8, "B2GP-PLYP-D3(BJ)": 11.56, "CCSD(T)": 11.61}, {"member": "e⁻ + SiFClBr → SiFBr⁺ + Cl + 2 e⁻", "ωB97M-V": 12.52, "PBE0-D3(BJ)": 12.65, "r²SCAN-D4": 12.68, "B2GP-PLYP-D3(BJ)": 12.52, "CCSD(T)": 12.59}, {"member": "e⁻ + SiF2ClBr → SiF2Br⁺ + Cl + 2 e⁻", "ωB97M-V": 13.22, "PBE0-D3(BJ)": 13.24, "r²SCAN-D4": 13.27, "B2GP-PLYP-D3(BJ)": 13.14, "CCSD(T)": 13.23}], "agreement": {"margin": 0.05, "all methods": {"on_each_member's_sign": {"agree": 3, "disagree": 0}, "on_each_pair's_order": {"agree": 3, "disagree": 0}}, "PBE0-D3(BJ) against ωB97M-V": {"on_each_member's_sign": {"agree": 3, "disagree": 0}, "on_each_pair's_order": {"agree": 3, "disagree": 0}, "mean_difference": 0.1, "mean_absolute_difference_as_percent_of_the_mean_size": 0.8, "mean_absolute_difference_in_changes_between_members_as_percent_of_their_mean_size": 8.0}, "r²SCAN-D4 against ωB97M-V": {"on_each_member's_sign": {"agree": 3, "disagree": 0}, "on_each_pair's_order": {"agree": 3, "disagree": 0}, "mean_difference": 0.14, "mean_absolute_difference_as_percent_of_the_mean_size": 1.1, "mean_absolute_difference_in_changes_between_members_as_percent_of_their_mean_size": 9.8}, "B2GP-PLYP-D3(BJ) against ωB97M-V": {"on_each_member's_sign": {"agree": 3, "disagree": 0}, "on_each_pair's_order": {"agree": 3, "disagree": 0}, "mean_difference": -0.0367, "mean_absolute_difference_as_percent_of_the_mean_size": 0.3, "mean_absolute_difference_in_changes_between_members_as_percent_of_their_mean_size": 4.9}, "CCSD(T) against ωB97M-V": {"on_each_member's_sign": {"agree": 3, "disagree": 0}, "on_each_pair's_order": {"agree": 3, "disagree": 0}, "mean_difference": 0.0333, "mean_absolute_difference_as_percent_of_the_mean_size": 0.3, "mean_absolute_difference_in_changes_between_members_as_percent_of_their_mean_size": 3.7}}}, {"quantity": "the threshold at 0 K of dissociative attachment, with the electron on what remains, in eV", "methods_and_checks": ["A threshold is the least energy that an electron has to bring for the parts at rest, with no barrier or resonance calculated, and a negative one means that the step gives out energy. Single points in PySCF, in a triple-zeta basis with diffuse functions (quadruple zeta for CCSD(T)), on ωB97X-D3(BJ) structures, with a shared spin–orbit shift and, unless the value is vertical, zero-point energy. A member may never have been made. Each ion has the lowest form that any start reached. Other isomers weren't searched for, and may lie lower. Thresholds of attachment aren't checked against measurements."], "members": [{"member": "e⁻ + SiClBr → SiBr⁻ + Cl", "ωB97M-V": 3.25, "PBE0-D3(BJ)": 2.94, "r²SCAN-D4": 2.9, "B2GP-PLYP-D3(BJ)": 3.04, "CCSD(T)": 2.99}, {"member": "e⁻ + SiFClBr → SiFBr⁻ + Cl", "ωB97M-V": 1.81, "PBE0-D3(BJ)": 1.87, "r²SCAN-D4": 1.99, "B2GP-PLYP-D3(BJ)": 1.86, "CCSD(T)": 1.8}, {"member": "e⁻ + SiF2ClBr → SiF2Br⁻ + Cl", "ωB97M-V": 2.04, "PBE0-D3(BJ)": 2.1, "r²SCAN-D4": 2.22, "B2GP-PLYP-D3(BJ)": 2.1, "CCSD(T)": 2.12}], "agreement": {"margin": 0.05, "all methods": {"on_each_member's_sign": {"agree": 3, "disagree": 0}, "on_each_pair's_order": {"agree": 3, "disagree": 0}}, "PBE0-D3(BJ) against ωB97M-V": {"on_each_member's_sign": {"agree": 3, "disagree": 0}, "on_each_pair's_order": {"agree": 3, "disagree": 0}, "mean_difference": -0.0633, "mean_absolute_difference_as_percent_of_the_mean_size": 6.1, "mean_absolute_difference_in_changes_between_members_as_percent_of_their_mean_size": 25.7}, "r²SCAN-D4 against ωB97M-V": {"on_each_member's_sign": {"agree": 3, "disagree": 0}, "on_each_pair's_order": {"agree": 3, "disagree": 0}, "mean_difference": 0.00333, "mean_absolute_difference_as_percent_of_the_mean_size": 10.0, "mean_absolute_difference_in_changes_between_members_as_percent_of_their_mean_size": 36.8}, "B2GP-PLYP-D3(BJ) against ωB97M-V": {"on_each_member's_sign": {"agree": 3, "disagree": 0}, "on_each_pair's_order": {"agree": 3, "disagree": 0}, "mean_difference": -0.0333, "mean_absolute_difference_as_percent_of_the_mean_size": 4.5, "mean_absolute_difference_in_changes_between_members_as_percent_of_their_mean_size": 18.8}, "CCSD(T) against ωB97M-V": {"on_each_member's_sign": {"agree": 3, "disagree": 0}, "on_each_pair's_order": {"agree": 3, "disagree": 0}, "mean_difference": -0.0633, "mean_absolute_difference_as_percent_of_the_mean_size": 4.9, "mean_absolute_difference_in_changes_between_members_as_percent_of_their_mean_size": 23.6}}}]}